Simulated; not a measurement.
{"fragment": "O2", "formula": "O2", "face": "RuAl(110)", "about": "Part of a network of reactions for the thermal atomic layer deposition of RuAl on itself. The slab was cut from the crystal at rev-vdW-DF2's lattice (a = 2.993 Å), and is 6.3 Å thick, with its lowest 50% of atoms held and Al and Ru outermost. In rev-vdW-DF2 its surface energy is 42% above that of the lowest face that was tried, (100), at chemical potentials midway between those of the film's equilibria with its two neighbouring solids. In rev-vdW-DF2's tests of this slab with Cl, CO and an adatom, a finer k-mesh than the energies' moved an energy of adsorption by up to 0.007 eV (0.4%), a wider cell (where the site was the same) by 0.01 eV (0.6%), and more held layers by 0.05 eV (2.7%), where the percentages are of those energies' mean size. The clean slab has no moment in rev-vdW-DF2, but r²SCAN+rVV10 has a magnetic state that is 1 meV an atom lower, which isn't used.", "method": "Plane-wave PAW DFT. rev-vdW-DF2 made the structures and vibrations, from starts that learned potentials proposed, and r²SCAN+rVV10, optB88-vdW and RPBE are single points on those structures. optB88-vdW is close kin to rev-vdW-DF2, so their agreement shows little, and RPBE has no dispersion, so it binds large fragments too weakly. A star marks what is adsorbed. Each fragment is alone in its cell on a clean face, where a film that grows is crowded and rough. Energies are electronic, with no zero-point energy unless they say so. The slab is Al32Ru32, with its lowest 32 atoms held, in a cell of 1.01 nm² by 22.5 Å, with a dipole correction. Its k-mesh is 2×2 shifted for structures and 3×3 for energies, which are extrapolated from a Gaussian smearing of 0.2 eV. Each energy had a search for lower electronic states. rev-vdW-DF2's also tested for a magnet, and the other methods have spin only where it found one. Free molecules and solids were relaxed in rev-vdW-DF2 too, in cells and meshes of their own, and each method has one cutoff for them and the slab. Atoms count as bonded within 1.22 times the sum of their covalent radii plus 0.1 Å, and hollows of different stacking aren't told apart. Wavenumbers are with the slab held still, so by the reduced mass the stretch of a bond to one of its atoms is too low, by up to about half where that atom is much the lighter.", "search": "The learned potential PET-MAD relaxed 40 starts, which were made by bringing the free molecule down onto the face, so a form that lies behind a barrier isn't among them. Another learned potential relaxed 48 more starts. DFT relaxed 4 of the proposed structures.", "known_errors": ["Against 9 binding energies of H, O and small molecules on Ru, Rh and Ir, derived from measurements, the mean absolute error was 0.33 eV (29% of the mean size) in rev-vdW-DF2, 0.49 (43%) in r²SCAN+rVV10, 0.33 (29%) in optB88-vdW and 0.29 (25%) in RPBE. In rev-vdW-DF2, all of them were too strong. RPBE's error is mostly that of NH₃ and two alkanes, which it binds too weakly or not at all. In rev-vdW-DF2, 7 differences between them of over 0.2 eV (0.61 on average) were 25% off, and 100% had the right sign. So rev-vdW-DF2 missed our pass mark (0.2 eV and 25%, with differences under 50% off and 85% right in sign). Trends between faces are barely tested. No measured case had a halogen, a precursor or a large ligand, or was on Mo or a compound.", "A random 75 early fragments were searched again, about three times as hard and from another seed. In rev-vdW-DF2 that found a state over 0.1 eV lower (3% of a mean formation energy) in 6 of them, by at most 0.8 eV. The larger ones among them had had about 50 to 65 starts on PET-MAD, where later ones have 112."], "first_starts_that_became_something_else_on_PET-MAD": {"2 O*": 40}, "adsorption_energy_eV": {"reaction": "O2(g) → O2*", "unpaired_electrons_in_the_gas": 2, "rev-vdW-DF2": -2.28, "r²SCAN+rVV10": -2.18, "optB88-vdW": -2.29, "RPBE": -1.57, "range": "0.72 eV, 35% of their mean size (0.11 eV without RPBE)", "signs": "agree"}, "formation_energy_eV": {"reaction": "2 H2O(g) → O2* + 2 H2(g)", "rev-vdW-DF2": 2.57, "r²SCAN+rVV10": 2.79, "optB88-vdW": 2.48, "RPBE": 3.15, "range": "0.67 eV, 24% of their mean size (0.31 eV without RPBE)", "signs": "agree"}, "desorption": {"about": "Whole, by detailed balance with an ideal gas, assuming that every collision sticks with no barrier, on 15 sites a nm². It may react sooner. The adsorbate's atoms vibrate harmonically on a rigid slab, with imaginary modes and those under 50 cm⁻¹ raised to that, which understates the entropy of what is loosely bound.", "°C": [200, 300, 400], "rev-vdW-DF2_zero_point_change_on_adsorbing_eV": 0.04, "free_energy_of_adsorption_at_10_Pa_eV": {"rev-vdW-DF2": [-1.07, -0.82, -0.58], "r²SCAN+rVV10": [-0.97, -0.72, -0.48], "optB88-vdW": [-1.08, -0.84, -0.59], "RPBE": [-0.36, -0.11, 0.13]}, "log10_rate_constant_per_s": {"rev-vdW-DF2": [-7.2, -3.1, -0.3], "r²SCAN+rVV10": [-6.2, -2.2, 0.5], "optB88-vdW": [-7.4, -3.3, -0.4], "RPBE": [0.3, 3.1, 5.1], "range": [7.7, 6.4, 5.5], "range_without_RPBE": [1.2, 1.1, 0.9]}}, "in_rev-vdW-DF2": {"bonded": "O to 1 Ru (×2)", "bonds_to_the_slab_Å": {"O1–Ru(s)": [1.94], "O2–Ru(s)": [1.94]}, "own_bonds_Å": {"O1–O2": 1.4}, "bader_charge_e": -0.78, "bader_charges_e": {"O1": -0.39, "O2": -0.39}, "work_function_eV": {"clean": 4.91, "with_it": 5.28}, "d_band_centre_of_the_bonded_atoms_when_clean_eV": -0.83, "largest_move_of_a_slab_atom_Å": 0.17, "wavenumbers_cm-1": "90 246 264 447 482 678", "structure_Å": "O1 0.00 0.00 1.93; O2 0.81 1.14 1.93; Ru(s) -0.43 -0.60 0.13; Ru(s) 1.23 1.74 0.13"}, "doubts": ["Some of these results are doubtful; see the notes after them."], "notes_on_the_results": {"doubts": ["In DFT 3 of its 4 starts didn't stay whole, and the lowest of those became 2 O*, so this minimum may be a high and short-lived one, whose energy is no guide to how strongly the face binds it."]}, "run_times": ["a search for a fragment's poses with the learned potential PET-MAD (66 atoms): 211 s on 16 vCPUs (Intel Xeon).", "relaxations with a learned potential, and not DFT (66 atoms): 3 s on one shared H100.", "rev-vdW-DF2 relaxation of a slab, 5 runs (64 to 66 atoms): 22 to 738 s each on 16 vCPUs (AMD EPYC, Intel Xeon).", "rev-vdW-DF2 single point on a slab, with a search for lower electronic states, 3 runs (64 to 66 atoms): 40 to 566 s each on 16 vCPUs (Intel Xeon).", "r²SCAN+rVV10 single point on a slab, with a search for lower electronic states, 2 runs (64 to 66 atoms): 60 to 152 s each on 16 vCPUs (AMD EPYC, Intel Xeon).", "optB88-vdW single point on a slab, with a search for lower electronic states, 2 runs (64 to 66 atoms): 26 to 61 s each on 16 vCPUs (AMD EPYC, Intel Xeon).", "RPBE single point on a slab, with a search for lower electronic states, 2 runs (64 to 66 atoms): 13 to 22 s each on 16 vCPUs (AMD EPYC, Intel Xeon).", "rev-vdW-DF2 force constants of an adsorbate by finite differences in the DFT code (66 atoms): 116 s on 16 vCPUs (Intel Xeon)."]}